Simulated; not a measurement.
{"formula": "LaNbO4", "space_group": "P2/c", "property": "orbital make-up of the electronic states", "method": {"name": "r²SCAN, with Löwdin's projections of the states", "program": "our DFT code", "known_error": "In our tests on 61 crystals, our DFT code and VASP agreed within 0.05 eV on a centre and 1 point on a share nine times in ten, but another choice of orbitals often changes a share by 10 to 60% of itself, and typically moves a centre by 0.1 eV, or by 0.3 for an early metal's d and 0.7 for a metal's p."}, "notes": ["Our DFT code projects the states on free atoms' orbitals, made orthogonal by Löwdin's method, and our own script averages over energy, so counts and shares are approximate.", "A shell's centre is the mean energy of the middle 80% of its filled states, over all its element's atoms, and its marks are the means around their 10% and 90% points. Its count includes its share of the bonds, so a formally empty shell has one too.", "What a shell has below the lowest energy that is counted, as in the 2s bands of N, O and F, is left out, so its count can be short.", "Energies are from the valence-band top, and states are counted down to −12 eV. A shell may have gaps between its marks, so its centre is a mean and needn't be a level. Weight in a distant band can pull a mark far out, and the centre too.", "The shares of the highest filled and the lowest empty state are means over any states that are degenerate with them. Those within 0.3 eV can differ, since a flatter band nearby can outweigh that state.", "The rest of the states lies in shells that aren't named, such as most elements' outer s, or in no orbital, as between the atoms. Most metals' empty p shells aren't projected on, so their neighbours' counts and shares take in part of that weight.", "The d shell of La is wide enough to take in part of the neighbours' states, so its weight in the filled states can be too high.", "The f shell of La is empty in the free atom, so its count is mixed in from other states, and its weight in the filled states depends much on the projection.", "r²SCAN puts the empty f levels of La too low, so their share of the lowest empty states can be too high.", "The remaining notes are on the crystal's structure and ground state.", "In a wide-gap oxide of Ti, V, Nb, Ta, Mo or W, the gap in r²SCAN is typically 0 to 15% below the measured edge of absorption, by our tests."], "caution": "The crystal's structure or ground state is in some doubt; see the notes after the results.", "values": {"filled_shells": {"La 5d": {"electrons_per_atom": 1.1, "centre_eV": -2.66, "lower_mark_eV": -4.1, "upper_mark_eV": -0.9}, "La 4f": {"electrons_per_atom": 0.2, "centre_eV": -1.67, "lower_mark_eV": -3.3, "upper_mark_eV": -0.5}, "Nb 4d": {"electrons_per_atom": 2.5, "centre_eV": -3.31, "lower_mark_eV": -4.2, "upper_mark_eV": -1.8}, "O 2p": {"electrons_per_atom": 4.8, "centre_eV": -1.99, "lower_mark_eV": -3.9, "upper_mark_eV": -0.5}}, "shares_within_0.3_eV_of_the_valence_band_top_percent": {"O 2p": 94, "La 5d": 1, "La 4f": 1, "Nb 4d": 1, "the rest": 3}, "shares_within_0.3_eV_of_the_conduction_band_bottom_percent": {"Nb 4d": 70, "O 2p": 14, "La 5d": 8, "La 4f": 5, "the rest": 4}, "shares_of_the_highest_filled_state_percent": {"O 2p": 96, "La 4f": 1, "La 5d": 1, "the rest": 2}, "shares_of_the_lowest_empty_state_percent": {"Nb 4d": 68, "La 5d": 14, "O 2p": 11, "La 4f": 3, "the rest": 3}}, "structure": {"cell": {"a": 5.299, "b": 5.711, "c": 5.496, "beta": 95.76}, "sites": [["La", "2e", 0, 0.2396, 0.25], ["Nb", "2f", 0.5, 0.69, 0.25], ["O", "4g", 0.2627, 0.0981, 0.6105], ["O", "4g", 0.275, 0.4393, 0.9834]], "relaxed_in": "r²SCAN", "starting_structure": "a calculated one from the Alexandria database"}, "ground_state": {"method": "r²SCAN", "program": "our DFT code", "energy_above_hull_meV_per_atom": 7, "magnetic_order": "none"}, "notes_on_the_results": {"notes": ["The remaining notes are on the crystal's structure and ground state.", "The crystal lies 7 meV per atom above another structure of this formula, a measured one (COD 1525401) in space group C2/c."]}, "run_times": {"this_property": ["Our DFT code, r²SCAN single point with density of states (12 atoms, 5×5×5 k-mesh, 1,100-point k-mesh for the density of states): 18 s on 16 vCPUs (AMD EPYC)."]}}